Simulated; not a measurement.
{"formula": "Mo2CrSi", "space_group": "Ama2", "property": "electric field gradients and quadrupole couplings", "method": {"name": "r²SCAN", "program": "dft", "known_error": "In our tests on 74 crystals, none a known magnet or with a U, 83 quadrupole couplings lay typically 10% from the measured ones, but small ones can be far off, and in four salts with nearly degenerate d orbitals Fe's Mössbauer splittings were mostly 1.6 to 3 times too large."}, "notes": ["The gradients are for atoms at rest. Vzz is the tensor's principal value of largest size. A coupling is the size of eQVzz/h, for the isotope's tabulated quadrupole moment Q (Stone, IAEA, INDC(NDS)-0833, 2021). A site's number counts its element's sites in the structure's order.", "The gradients are those of the magnetic state, whose order, uneven filling of the orbitals or slight distortion can give a site a gradient or an asymmetry that the structure's symmetry forbids. Where it makes a site's atoms differ, the largest is given. An NQR line leaves out the hyperfine field of that order, which would split it.", "The remaining notes are on the crystal's structure and ground state.", "r²SCAN puts the magnetic metals Cr, Fe and Co too low in energy beside many of their compounds, so one that has been made can seem unstable, most of all where that element is among its competing phases.", "r²SCAN can give a metal moments that are too large, or that the real one lacks, and can choose the wrong order."], "caution": "Some of these results are doubtful; see the notes after them.", "structure": {"cell": {"a": 4.852, "b": 6.714, "c": 6.725}, "sites": [["Mo", "4a", 0, 0, 0], ["Mo", "4b", 0.25, 0.1253, 0.3736], ["Cr", "4b", 0.25, 0.3769, 0.1216], ["Si", "4b", 0.25, 0.2435, 0.7496]], "relaxed_in": "r²SCAN", "starting_structure": "a calculated one from the Open Quantum Materials Database"}, "values": {"sites": {"Mo1": {"Vzz_1e21_V_per_m2": 5.14, "asymmetry": 0.13, "isotope": "95Mo", "quadrupole_coupling_size_MHz": 2.73, "highest_NQR_line_MHz": 0.817}, "Mo2": {"Vzz_1e21_V_per_m2": 6.57, "asymmetry": 0.44, "isotope": "95Mo", "quadrupole_coupling_size_MHz": 3.5, "highest_NQR_line_MHz": 1.01}, "Cr": {"Vzz_1e21_V_per_m2": -0.75, "asymmetry": 0.62, "Vzz_axis": "at 74° to its shortest bond (to Mo)", "isotope": "53Cr", "quadrupole_coupling_size_MHz": 2.71, "highest_NQR_line_MHz": 1.44}, "Si": {"Vzz_1e21_V_per_m2": -0.86, "asymmetry": 0.68}}}, "ground_state": {"method": "r²SCAN", "program": "dft", "energy_above_hull_meV_per_atom": 64, "magnetic_order": "antiferromagnetic"}, "notes_on_the_results": {"notes": ["By Löwdin's projections, Cr's d orbitals hold 5.21 electrons, and dxy + dx²−y² − (dxz + dyz)/2 − dz² is −0.03, with z along the axis of Vzz. These counts move charge from anions to cations, so they compare only between sites with like neighbours, and to about 0.03 electron. A positive imbalance makes Vzz more positive, but uneven p orbitals, which aren't counted, often outweigh it.", "At Mo1, Mo2 and Si, a coarser mesh of k-points may change the gradient by up to a quarter, or by 0.04 × 10²¹ V/m² where it is small."]}, "run_times": {"this_property": ["r²SCAN single point with electric field gradients, 2 runs (8 atoms, spin-polarised): 3.5 min (1,764 k-points) and 5.1 min (3,564 k-points) on 16 vCPUs (AMD EPYC).", "r²SCAN single point (8 atoms, 810 k-points, spin-polarised): 99 s on 16 vCPUs (AMD EPYC).", "Together these used 2.7 vCPU-hours."]}}